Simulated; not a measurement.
{"formula": "Sr2Si5N8", "space_group": "Pmn2_1", "property": "spontaneous polarisation and its reversal", "method": {"name": "r²SCAN, by the Berry phase along a path from a relaxed non-polar structure, at 0 K", "program": "The DFT code, with our own scripts for that structure, the path, the branch and the barrier", "known_error": "No measurement tests this route's polarisation, but those of 22 ferroelectric phases were typically 28% from the measured ones in our tests."}, "notes": ["The polarisation by this route is the change from the reference, a non-polar structure halfway to the reversed crystal, on the one branch that the Berry phase follows over 7 points of a path from there to the crystal, which are interpolated and not relaxed. It is the charge that this route carries, and one that moves other atoms, or turns whole molecules, can give another size or the opposite sign.", "The reference was relaxed with its symmetry held, and is given with its own axes, origin and order of sites.", "The shifts of the crystal's sites run from the reference to the crystal, and are measured from the mean of the N atoms.", "The reference is the top of the path. Another route could be easier.", "The ideal field comes from the path's steepest slope of the energy against the polarisation, with the whole crystal turning over at once. Real crystals switch at far lower fields, by moving the walls between domains, if they don't break down first.", "The remaining notes are on the crystal's structure and ground state.", "The gap in r²SCAN is typically 20 to 30% too narrow, by our tests."], "caution": "Some of these results are doubtful; see the notes after them.", "values": {"spontaneous_polarisation_μC_per_cm2": null, "switching_barrier_upper_bound_meV_per_atom": 279, "polar_well_depth_upper_bound_meV_per_atom": 235, "ideal_switching_field_upper_bound_MV_per_cm": 112, "polarisation_by_this_route_μC_per_cm2": 77.5, "its_components_along_the_axes_μC_per_cm2": {"c": 77.5}, "quanta_between_branches_μC_per_cm2": {"c": 41.1}, "shifts_along_the_polarisation_Å": {"Sr1": 0.26, "Sr2": 0.44, "Si1": 0.71, "Si2": 0.03, "Si3": 0.41, "Si4": 0.36, "N1": -0.48, "N2": -0.47, "N3": 0.43, "N4": 0.33, "N5": 0.46, "N6": -0.37}, "reference_band_gap_eV": 2.92, "reference_energy_above_the_crystal_meV_per_atom": 279, "reference_structure": {"space_group": "Pmmn", "origin_choice": 2, "cell": {"a": 5.759, "b": 9.812, "c": 6.586}, "sites": [["Sr", "4e", 0.25, 0.5757, 0.358], ["Si", "2a", 0.25, 0.25, 0.5252], ["Si", "4e", 0.25, 0.066, 0.9022], ["Si", "4f", 0.5174, 0.25, 0.1374], ["N", "2a", 0.25, 0.25, 0.0123], ["N", "2b", 0.25, 0.75, 0.0088], ["N", "4c", 0, 0, 0], ["N", "4e", 0.25, 0.0971, 0.6534], ["N", "4f", 0.5014, 0.25, 0.3851]]}}, "structure": {"cell": {"a": 5.707, "b": 6.833, "c": 9.332}, "sites": [["Sr", "2a", 0, 0.1169, 0], ["Sr", "2a", 0, 0.1285, 0.3682], ["Si", "2a", 0, 0.5801, 0.9071], ["Si", "2a", 0, 0.5982, 0.4663], ["Si", "2a", 0, 0.9453, 0.6907], ["Si", "4b", 0.2482, 0.6672, 0.1854], ["N", "2a", 0, 0.414, 0.5951], ["N", "2a", 0, 0.5746, 0.0965], ["N", "2a", 0, 0.8093, 0.8461], ["N", "2a", 0, 0.8255, 0.5299], ["N", "4b", 0.2473, 0.0872, 0.6964], ["N", "4b", 0.2494, 0.556, 0.3573]], "relaxed_in": "r²SCAN", "starting_structure": "a calculated one from the Materials Project"}, "ground_state": {"method": "r²SCAN", "program": "dft", "energy_above_hull_meV_per_atom": 0, "magnetic_order": "none"}, "notes_on_the_results": {"notes": ["The polarisation is given as this route's and not as the crystal's, since the route breaks covalent bonds of N and Si, and so doesn't show that a field could reverse the crystal.", "The path has a gap at every point that was calculated.", "Another reference, in space group P2/c, lies 235 meV per atom above the crystal, so the polar well is at most that deep. Its unrelaxed path's barrier is 362 meV per atom. By that route the polarisation would be 45.7 μC/cm² along −c, since other atoms end in other places, and so more or less charge is carried across the crystal.", "Of three possible references that were found, DFT was given only the two that a learned potential, PET-OMat, chose after relaxing each itself. No value here is the potential's."]}, "run_times": {"this_property": ["The learned potential PET-OMat, screening of polarisation-switching paths (30 atoms, 3 paths): 30 s on 4 vCPUs (AMD EPYC).", "r²SCAN relaxation, 3 runs (30 atoms): from 9 s (24 k-points, 2 steps) to 99 s (36 k-points, 19 steps) on 16 vCPUs, summing to 2.8 min.", "r²SCAN single point, 2 runs (30 atoms, 96 k-points): 11 to 13 s each on 16 vCPUs (Intel Xeon).", "r²SCAN single point with band energies, 4 runs (30 atoms, 24 k-points): from 6 s (bands at 15 k-points) to 10 s (bands at 80 k-points) on 16 vCPUs (AMD EPYC), summing to 32 s.", "r²SCAN single point with Berry-phase polarisation, 12 runs (30 atoms, 60 k-points): 26 to 56 s each on 16 vCPUs, summing to 8.3 min.", "r²SCAN single point with Berry-phase polarisation, 7 runs (30 atoms, 60 k-points): 90 s to 2.1 min each on 4 vCPUs (Intel Xeon), summing to 14 min.", "Together these used 4.2 vCPU-hours."]}}